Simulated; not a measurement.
{"subject": "Diffusion of one W adatom on Ru(0001) with Cu in a quarter of its top layer", "series": ["Adatoms on Ru(0001) with Cu in a quarter of its top layer, in which the adatom changes", "W adatoms on Ru(0001), with a solute in a quarter of its top layer, in which the solute changes"], "substrate": "The cell has Cu₄Ru₆₀ and one adatom, in 10.79 × 10.79 Å at 60°, and is 21.9 Å high. It was cut from the hcp crystal (a = 2.697 Å in r²SCAN+rVV10, and r²SCAN+rVV10's c/a of 1.577), with close-packed rows along x, and its lowest 32 atoms are held. The added element's arrangement is a chosen model, p(2×2), and wasn't compared with others, such as mixed, clustered or misfitted ones. The clean slab was relaxed in each semilocal method, also from one random shake, which found nothing lower by over 0.02 eV. No other reconstruction was tried, whatever the real face does.", "method": {"r²SCAN+rVV10": "Plane-wave PAW in the DFT code, with a cutoff of 450 eV (the middle of a smooth one), 3 × 3 k-points centred on Γ, Gaussian smearing of 0.15 eV extrapolated to zero, and a dipole correction. Spin is collinear, with a free moment. Each site and saddle is converged to 0.03 eV/Å on DFT's own forces, and each saddle's DFT curvature along its path is negative or nearly zero, unless a doubt says otherwise. Forces had an SCF tolerance of 1e-6 eV an atom, which is looser than the default. Each energy had the default, and the program's search for lower electronic states. In a magnetic slab that search keeps the order of the slab's moments.", "PBEsol": "Converged in the same way at its own lattice constant (-0.2%), with a cutoff of 420 eV. Its points began at r²SCAN+rVV10's, and it had no search of its own for other sites or paths.", "RPBE": "Converged in the same way at its own lattice constant (+1.4%), with a cutoff of 420 eV. Its points began at r²SCAN+rVV10's, and it had no search of its own for other sites or paths.", "search": "The learned potential PET-MAD-S v1.6.0 and then PET-OMAD-S v1.0.0, corrected to this case's 23 r²SCAN+rVV10 points, proposed the structures. From 9 unlike places it found 2 sites and traced 1 path between sites, and 1 exchange with one surface atom, of which DFT followed the lowest if it came within about 0.6 eV of the hops. Every energy here is DFT's, but which sites a saddle joins, and the stability of each point in other directions, rest on that corrected potential. An exchange that DFT didn't follow can still end far below the adatom's lowest site.", "left_out": "The energies have no zero-point or thermal part, and no spin–orbit coupling. The cell is neutral, and the surface has no defects but those named."}, "known_errors": ["No measurement on a strained, capped, alloyed or partly covered metal was compared. Against 87 measured barriers on flat faces, mostly of metals, r²SCAN+rVV10's median error is 26% (0.08 eV), more often too high than too low, which misses our mark of 20%. Between cases that share an adatom or a substrate and differ by over 0.1 eV, it has the right order in 169 of 186 pairs, with a mean error of 47% of the mean difference. The measurements have errors too, and those of different laboratories sometimes differ severalfold. On the 67 that all three have, the median errors are 25% in r²SCAN+rVV10, 26% in PBEsol and 19% in RPBE.", "Against 26 measured adsorption energies of metal atoms, nearly all on metals, r²SCAN+rVV10's median error is 26% (0.53 eV; always guessing the measured median gives 15%), and it binds too strongly in 21. That misses our mark of 10%.", "A harder search from other starts, begun on another potential, was made for 24 random cases of this sort. It changed none of 31 barriers by over 0.03 eV, and 2 more had a value in only one of the searches. Rearranged structures are only met by chance, and it met one over 0.1 eV below the usual search's lowest in 1 of those cases. In one its lowest site was 1.6 eV (20%) higher.", "In 15 random cases on flat metals, two more layers with a finer k-mesh and more vacuum changed barriers by a mean of 0.01 eV (2% of their mean size) and at most 0.03 eV, and adsorption energies by a mean of 0.04 eV (1% or less of their mean size) and at most 0.14 eV. In 1 case the larger cell gave no barrier. In one more the two cells' lowest sites were unlike structures, 2.8 eV apart.", "In 11 random cases on flat metals, a wider cell changed barriers by a mean of 0.01 eV (3% of their mean size) and at most 0.07 eV, and adsorption energies by a mean of 0.04 eV (1% of their mean size) and at most 0.11 eV. In one more the two cells' lowest sites were unlike structures, 1.1 eV apart."], "meanings": "An adsorption energy is from the clean slab and the free atom, and is negative where the atom binds. A barrier for hopping is the highest saddle on the lowest route that was found from the adatom's lowest site to a copy of it, less that site's energy. A structure counts as rearranged, and not as a site, if an atom of the slab has left its place, or if the adatom lies over 2 Å below where it would touch the slab from above (by covalent radii).", "doubts": ["Some of these results are doubtful; see the notes after them."], "energies_eV": {"barrier for hopping, in the easiest direction": {"r²SCAN+rVV10": 1.448, "PBEsol": 1.418, "RPBE": 1.433}, "adsorption energy": {"r²SCAN+rVV10": -6.994, "PBEsol": -7.837, "RPBE": -6.484}}, "agreement_between_methods": ["The barrier for hopping spans 0.030 eV among these 3 methods, or 2% of their mean size.", "The adsorption energy spans 1.353 eV among these 3 methods, or 19% of their mean size.", "They agree on the sign of each energy that more than one of them gives."], "rates_per_second": {"about": "At 25, 100, 250 and 400 °C, for crossing one copy of that saddle from the site that its barrier counts from, by transition-state theory with no tunnelling or recrossing. Every method takes r²SCAN+rVV10's prefactors, which treat the adatom alone, on a held slab, as a quantum harmonic oscillator. The prefactors haven't been checked against measurements, and an error of 0.1 eV in a barrier changes a rate 49-fold at 25 °C and 5.6-fold at 400 °C.", "hopping, in the easiest direction": {"prefactor": "2.7e12, 2.7e12, 2.7e12, 2.7e12 (from vibrations of 3.1, 3.1 and 5.8 THz at the site, and 3.7 and 5.7 THz across the saddle)", "r²SCAN+rVV10": "9.1e-13, 7.6e-8, 3.1e-2, 3.9e1", "PBEsol": "2.9e-12, 1.9e-7, 5.9e-2, 6.6e1", "RPBE": "1.6e-12, 1.2e-7, 4.3e-2, 5.1e1", "fastest_over_slowest": "3.2, 2.5, 1.9, 1.7"}}, "routes_in_r²SCAN+rVV10": {"barrier for hopping, in the easiest direction": "Routes of this height span the whole plane. On the corrected potential one of them has 2 moves, of 3.1 and 3.1 Å, and advances by (5.4, 0.0) Å."}, "sites_and_saddles_in_r²SCAN+rVV10": {"lowest site": {"place": "an hcp hollow (above an atom of the second layer)", "nearest_neighbours_A": "3 Ru at 2.33", "height_over_the_clean_slab's_outermost_atom_A": 1.55, "most_displaced_atom_of_the_slab": "Ru, by 0.16 Å", "adatom's_Bader_charge_e": 0.5, "adatom's_Hirshfeld_moment_muB": 0.01, "cell's_moment_muB": 0.94, "change_in_the_work_function_eV": -0.56, "atoms_around_the_adatom_A": "W 0.00 0.00 0.00; Ru 0.00 1.71 -1.58; Ru 1.48 -0.85 -1.58; Ru -1.48 -0.85 -1.58; Cu -2.70 1.56 -1.53; Cu 0.00 -3.12 -1.53; Cu 2.70 1.56 -1.53; Ru 0.00 0.00 -3.73"}, "saddle of the hop": {"energy_over_the_lowest_site_eV": 1.448, "place": "0.2 Å from a bridge", "nearest_neighbours_A": "1 Ru at 2.19, 1 Cu at 2.36, 1 Ru at 2.47", "height_over_the_clean_slab's_outermost_atom_A": 1.49, "most_displaced_atom_of_the_slab": "Ru, by 0.31 Å", "adatom's_Bader_charge_e": 0.49, "adatom's_Hirshfeld_moment_muB": -0.05, "cell's_moment_muB": 1.75, "change_in_the_work_function_eV": -0.55, "adatom's_rough_share_of_the_motion_along_the_path": 0.79, "atoms_around_the_adatom_A": "W 0.00 0.00 0.00; Ru 0.90 1.25 -1.56; Cu -0.71 -1.60 -1.58; Ru -1.85 0.82 -1.42; Ru 1.96 -1.34 -1.48; Ru 0.76 -0.58 -3.66; Ru -0.57 3.39 -1.59; Ru 3.47 1.03 -1.59; Ru -3.36 -1.38 -1.60; Ru -0.60 1.75 -3.68; Ru 0.75 -3.75 -1.61; Ru -1.92 -0.57 -3.67"}, "other site 1": {"energy_over_the_lowest_site_eV": 0.399, "place": "an fcc hollow (above no atom of the second layer)", "nearest_neighbours_A": "3 Ru at 2.32", "height_over_the_clean_slab's_outermost_atom_A": 1.58, "most_displaced_atom_of_the_slab": "Ru, by 0.22 Å", "adatom's_Bader_charge_e": 0.52, "adatom's_Hirshfeld_moment_muB": 0.0, "change_in_the_work_function_eV": -0.49, "atoms_around_the_adatom_A": "W 0.00 0.00 0.00; Ru 1.49 0.86 -1.56; Ru -1.49 0.86 -1.56; Ru 0.00 -1.72 -1.56; Cu -2.70 -1.56 -1.54; Cu 0.00 3.12 -1.55; Cu 2.70 -1.56 -1.55; Ru 0.00 1.56 -3.76; Ru -1.35 -0.78 -3.76; Ru 1.35 -0.78 -3.76"}}, "clean_surface": {"work_function_eV": {"r²SCAN+rVV10": 5.0, "PBEsol": 5.04, "RPBE": 4.71}, "top_layer's_d_band_centre_from_the_Fermi_level_eV": {"r²SCAN+rVV10": {"Cu": -2.68, "Ru": -1.52}}, "largest_Hirshfeld_moment_of_an_atom_muB": {"r²SCAN+rVV10": 0.28, "PBEsol": 0.0, "RPBE": 0.0}}, "free_atom": {"moment_muB": {"r²SCAN+rVV10": 6.0, "PBEsol": 6.0, "RPBE": 6.0}, "note": "Each is that method's lowest state, while the real atom has 4 unpaired electrons (by ASE's table)."}, "notes_on_the_results": {"doubts": ["For the lowest site and other site 1, the program warned in r²SCAN+rVV10 that it couldn't confirm the electronic state as the lowest.", "The clean slab is magnetic in r²SCAN+rVV10 (up to 0.28 μB on an atom), but not in PBEsol and RPBE. That magnetism may be an error of the functional, which its values then carry."]}, "run_times": ["r²SCAN+rVV10 relaxation of a bulk metal in the DFT code (2 atoms): 12 s on 8 vCPUs (AMD EPYC).", "r²SCAN+rVV10 relaxation of a clean slab (64 atoms): 1,483 s on 16 vCPUs (AMD EPYC).", "search for sites and paths on the learned potential PET-MAD-S v1.6.0 (65 atoms): 333 s on 8 vCPUs (AMD EPYC).", "r²SCAN+rVV10 single points that steer the search in the DFT code, 6 runs (65 atoms): 21 to 37 s each on one H100.", "search for sites and paths on the learned potential PET-OMAD-S v1.0.0, corrected to the DFT points so far, 3 runs (65 atoms): 87 to 184 s each on 8 vCPUs (AMD EPYC).", "r²SCAN+rVV10 points that settle a minimum, and its search for lower states, in the DFT code, 3 runs (65 atoms): 81 to 117 s each on one H100.", "r²SCAN+rVV10 points that settle a saddle, and its search for lower states, in the DFT code (65 atoms): 81 s on one H100.", "r²SCAN+rVV10 single point of a clean slab, with the search for lower states, in the DFT code (64 atoms): 2,920 s on 16 vCPUs (AMD EPYC).", "r²SCAN+rVV10 states of a free atom in the DFT code (1 atoms): 31 s on 8 vCPUs (AMD EPYC).", "r²SCAN+rVV10 single points for the adatom's vibrations in the DFT code, 2 runs (65 atoms): 40 to 61 s each on one H100.", "PBEsol relaxation of a bulk metal in the DFT code (2 atoms): 8 s on 8 vCPUs (AMD EPYC).", "PBEsol relaxation of a clean slab, 2 runs (64 atoms): 28 to 269 s each on 16 vCPUs (AMD EPYC).", "PBEsol single point of a clean slab, with the search for lower states, in the DFT code (64 atoms): 269 s on 16 vCPUs (AMD EPYC).", "PBEsol states of a free atom in the DFT code (1 atoms): 13 s on 8 vCPUs (AMD EPYC).", "PBEsol points that settle a minimum, and its search for lower states, in the DFT code (65 atoms): 26 s on one H100.", "PBEsol points that settle a saddle, and its search for lower states, in the DFT code (65 atoms): 46 s on one H100.", "RPBE relaxation of a bulk metal in the DFT code (2 atoms): 8 s on 8 vCPUs (AMD EPYC).", "RPBE relaxation of a clean slab, 2 runs (64 atoms): 25 to 265 s each on 16 vCPUs (AMD EPYC).", "RPBE single point of a clean slab, with the search for lower states, in the DFT code (64 atoms): 279 s on 16 vCPUs (AMD EPYC).", "RPBE states of a free atom in the DFT code (1 atoms): 13 s on 8 vCPUs (AMD EPYC).", "RPBE points that settle a minimum, and its search for lower states, in the DFT code (65 atoms): 35 s on one H100.", "RPBE points that settle a saddle, and its search for lower states, in the DFT code (65 atoms): 42 s on one H100."]}